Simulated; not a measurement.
{"formula": "Ni6GaAs", "space_group": "P4/mmm", "property": "band gap", "method": {"name": "HSE06, without phonons or spin–orbit coupling", "program": "dft", "known_error": "In our tests HSE06 closed several narrow gaps, of up to 0.3 eV, and an optical one of 0.75 eV. A zero can also be false where the real crystal has a lower symmetry."}, "notes": ["The run keeps the crystal's symmetry, so it could miss a gap that needs orbitals or charges to order."], "caution": "Some of these results are doubtful; see the notes after them.", "values": {"band_gap_eV": 0.0, "sizes_of_the_largest_moments_within_atomic_spheres_μB": {"Ni": 0.77}}, "structure": {"cell": {"a": 5.009, "c": 3.531}, "sites": [["Ni", "2e", 0, 0.5, 0.5], ["Ni", "4j", 0.2499, 0.2499, 0], ["Ga", "1b", 0, 0, 0.5], ["As", "1d", 0.5, 0.5, 0.5]], "relaxed_in": "r²SCAN", "starting_structure": "a calculated one from the Alexandria database"}, "ground_state": {"method": "r²SCAN", "program": "dft", "energy_above_hull_meV_per_atom": 27, "band_gap_eV": 0.0, "magnetic_order": "ferromagnetic", "kind_of_order_is_decided_in_this_method": false}, "notes_on_the_results": {"notes": ["It isn't counted as a half-metal in HSE06: the minority spin has a gap of 0.56 eV, but the Fermi level lies at or beyond its upper edge.", "HSE06's run for the gap ends with other moments than the ground state's: the net moment per formula unit goes from 0.39 to 3.99 μB and the moment on one Ni goes from 0.08 to 0.77 μB.", "The remaining notes are on the crystal's structure and ground state.", "The magnetic order is undecided, since the lowest states are too close to rank with confidence. DFT often gives a metal weak moments that the real one lacks, so this one's may not be real."]}, "run_times": {"this_property": ["HSE06 single point with band energies (8 atoms, 250 k-points, bands at 9 k-points, spin-polarised): 48 s on 16 vCPUs (AMD EPYC)."]}}